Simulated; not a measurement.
{"formula": "Pd2HfSn", "space_group": "Pmmn", "property": "relaxed structure and formation energy", "method": {"name": "r²SCAN", "program": "dft", "known_error": "On alloys and other crystals with few anions or none in our tests, it missed measured formation enthalpies by 0.05 eV per atom and volumes by 1.5% on average. Its competing phases and elements may have used any of our builds. Put on one zero, their energies agreed within 0.13 meV per atom in nine of ten, but about one magnetic run in fifty ended in another state."}, "notes": ["A learned potential took the relaxation's first steps, and DFT finished it. No distortion of lower symmetry was looked for, except any that an order of spins or orbitals brings, so the crystal may be unstable against one.", "The values with spin–orbit coupling rest on a further run, with no atom moved. All the others leave it out.", "The hull is built from a list of measured and predicted phases of these elements, in the same method. Most of those were relaxed by a learned potential and then loosely by DFT, which in a few left the potential's cell as it was.", "In our tests the cohesive energies of 22 transition metals missed by 0.4 eV per atom on average, and a compound carries its elements' errors in proportion.", "The states at the Fermi level are averaged over about 0.1 eV.", "The formation energy is relative to fcc Pd (ferromagnetic in r²SCAN, unlike the real metal; the moments lower that metal by about 10 meV per Pd atom), hcp Hf and grey Sn.", "r²SCAN puts grey tin, the reference for Sn, about 0.1 eV per atom too far below white tin, the metal (against the real difference in Mehl et al., arXiv:2010.07168). So a metal's formation energy can be about 0.1 eV too high for each Sn atom, as our fit to measured intermetallics also finds, with a wide scatter. That changes its energy above the hull only where elemental Sn is a competing phase."], "values": {"formation_energy_eV_per_atom": -0.711, "energy_above_hull_meV_per_atom": 53, "cohesive_energy_eV_per_atom": 5.17, "band_gap_eV": 0.0, "states_at_fermi_level_per_eV_per_atom": 0.31, "unenhanced_sommerfeld_coefficient_mJ_per_K2_per_mol_of_atoms": 0.74, "density_g_per_cm3": 12.01, "volume_Å3_per_atom": 17.64, "magnetic_order": "none", "formation_energy_with_spin_orbit_eV_per_atom": -0.706, "band_gap_with_spin_orbit_eV": 0.0, "states_at_fermi_level_with_spin_orbit_per_eV_per_atom": 0.32, "dimensions_of_bonding": 3, "is_polar": false, "nearest_neighbours_Å": {"Pd–Hf": 2.78, "Pd–Sn": 2.81}, "neighbours": {"Pd": "4 Hf (1 at 2.78, 2 at 2.86 and 1 at 2.93 Å), 4 Sn (1 at 2.81, 2 at 2.86 and 1 at 2.91 Å) and 4 Pd (1 at 3.04, 1 at 3.07 and 2 at 3.11 Å) [anticuboctahedron]", "Hf": "8 Pd (2 at 2.78, 4 at 2.86 and 2 at 2.93 Å) and 4 Sn (2 at 3.05 and 2 at 3.21 Å)", "Sn": "8 Pd (2 at 2.81, 4 at 2.86 and 2 at 2.91 Å) and 4 Hf (2 at 3.05 and 2 at 3.21 Å)"}, "lowest_mixture_of_other_formulas": [{"formula": "HfPdSn", "space_group": "F-43m", "share_of_atoms": 0.5, "formation_energy_eV_per_atom": -0.774, "structure_is_from": "the Materials Project"}, {"formula": "HfPd3", "space_group": "P6_3/mmc", "share_of_atoms": 0.333, "formation_energy_eV_per_atom": -0.881, "structure_is_from": "the Materials Project"}, {"formula": "PdSn", "space_group": "Pnma", "share_of_atoms": 0.167, "formation_energy_eV_per_atom": -0.503, "structure_is_from": "the Materials Project"}], "energy_above_that_mixture_meV_per_atom": 53}, "structure": {"origin_choice": 2, "cell": {"a": 4.782, "b": 6.107, "c": 4.831}, "sites": [["Pd", "4e", 0.25, 0.0011, 0.2061], ["Hf", "2a", 0.25, 0.25, 0.7233], ["Sn", "2b", 0.25, 0.75, 0.719]], "relaxed_in": "r²SCAN", "before_relaxation": {"source": "a calculated one from the Alexandria database", "space_group": "Pmmn", "origin_choice": 2, "cell": {"a": 4.786, "b": 6.244, "c": 4.817}, "sites": [["Pd", "4e", 0.25, 0.0006, 0.2154], ["Hf", "2a", 0.25, 0.25, 0.7308], ["Sn", "2b", 0.25, 0.75, 0.7253]]}}, "notes_on_the_results": {"notes": ["Another structure of this formula, one built by analogy in space group Fm-3m, lies 6 meV per atom above the crystal.", "No lower state came from starting with parallel spins."]}, "run_times": {"relaxation_and_ground_state": ["The learned potential PET-MAD, first guess at the structure, which DFT may not use (8 atoms): 16 s on 4 vCPUs (AMD EPYC).", "r²SCAN single point, 5 runs (8 atoms): from 7 s (216 k-points, light settings) to 15 s (630 k-points) on 4 vCPUs (AMD EPYC), summing to 61 s.", "r²SCAN relaxation (8 atoms, 280 k-points, 7 steps): 12 s on 16 vCPUs (AMD EPYC).", "r²SCAN single point with band energies (8 atoms, 336 k-points, bands at 264 k-points): 10 s on 16 vCPUs (AMD EPYC).", "r²SCAN single point with density of states (8 atoms, 180 k-points, 1,440-point k-mesh for the density of states): 10 s on 16 vCPUs (AMD EPYC).", "r²SCAN+SOC single point with density of states (8 atoms, 180 k-points, 1,440-point k-mesh for the density of states): 33 s on 16 vCPUs (AMD EPYC).", "Together these used 22 vCPU-minutes."]}}